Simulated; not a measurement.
{"formula": "La2MgFeC", "space_group": "P4/mmm", "property": "orbital make-up of the electronic states", "method": {"name": "r²SCAN, with Löwdin's projections of the states", "program": "our DFT code", "known_error": "In our tests on 61 crystals, our DFT code and VASP agreed within 0.05 eV on a centre and 1 point on a share nine times in ten, but another choice of orbitals often changes a share by 10 to 60% of itself, and typically moves a centre by 0.1 eV, or by 0.3 for an early metal's d and 0.7 for a metal's p."}, "notes": ["Our DFT code projects the states on free atoms' orbitals, made orthogonal by Löwdin's method, and our own script averages over energy, so counts and shares are approximate.", "A shell's centre is the mean energy of the middle 80% of its filled states, over all its element's atoms, and its marks are the means around their 10% and 90% points. Its count includes its share of the bonds, so a formally empty shell has one too.", "Energies are from the Fermi level, and states are counted down to −12 eV, or −17 for La 5d and C 2p. A shell may have gaps between its marks, so its centre is a mean and needn't be a level. Weight in a distant band can pull a mark far out, and the centre too.", "Densities of states are of both spins, and are converged to about 5%, except beside narrow peaks and in dips. Those at the Fermi level are averaged over about 0.1 eV, so beside a steep edge they take in its tail.", "The rest of the states lies in shells that aren't named, such as most elements' outer s, or in no orbital, as between the atoms. Most metals' empty p shells aren't projected on, so their neighbours' counts and shares take in part of that weight.", "The d shell of La is wide enough to take in part of the neighbours' states, so its weight in the filled states and at the Fermi level can be too high.", "The f shell of La is empty in the free atom, so its count is mixed in from other states, and its weight in the filled states and at the Fermi level depends much on the projection.", "The remaining notes are on the crystal's structure and ground state.", "r²SCAN puts the magnetic metals Cr, Fe and Co too low in energy beside many of their compounds, so one that has been made can seem unstable, most of all where that element is among its competing phases.", "r²SCAN can give a metal moments that are too large, or that the real one lacks, and can choose the wrong order."], "structure": {"cell": {"a": 5.47, "c": 3.799}, "sites": [["La", "2e", 0, 0.5, 0.5], ["Mg", "1a", 0, 0, 0], ["Fe", "1c", 0.5, 0.5, 0], ["C", "1d", 0.5, 0.5, 0.5]], "relaxed_in": "r²SCAN", "starting_structure": "a calculated one from the Alexandria database"}, "values": {"filled_shells": {"La 5d": {"electrons_per_atom": 2.5, "centre_eV": -1.56, "lower_mark_eV": -4.9, "upper_mark_eV": -0.2}, "La 4f": {"electrons_per_atom": 0.2, "centre_eV": -1.27, "lower_mark_eV": -4.0, "upper_mark_eV": -0.2}, "Fe 3d": {"electrons_per_atom": 6.6, "centre_eV": -2.19, "lower_mark_eV": -3.9, "upper_mark_eV": -0.5}, "C 2p": {"electrons_per_atom": 3.4, "centre_eV": -2.48, "lower_mark_eV": -4.5, "upper_mark_eV": -1.0}}, "states_at_the_fermi_level_per_eV_per_atom": 0.77, "mean_states_per_eV_per_atom_in_ranges_from_the_fermi_level": {"−1.5 to 0 eV": 0.92, "−0.3 to 0 eV": 0.76, "0 to 0.3 eV": 0.53, "0 to 1.5 eV": 0.64}, "shares_at_the_fermi_level_percent": {"La 5d": 54, "Fe 3d": 19, "La 4f": 5, "C 2p": 4, "the rest": 18}, "states_at_the_fermi_level_per_eV_per_atom_of_its_element": {"La 5d": 1.04, "La 4f": 0.095, "Fe 3d": 0.74, "C 2p": 0.16}}, "ground_state": {"method": "r²SCAN", "program": "our DFT code", "energy_above_hull_meV_per_atom": 92, "magnetic_order": "antiferromagnetic"}, "notes_on_the_results": {"notes": ["Within 1.5 eV of the Fermi level the density of states, per eV and atom and averaged over about 0.1 eV, is highest (1.60) at the upper end of that range. Within 1.5 eV of the Fermi level it is lowest (0.30) at +1.05 eV."]}, "run_times": {"this_property": ["Our DFT code, r²SCAN single point with density of states (10 atoms, 245 k-points, 1,296-point k-mesh for the density of states, spin-polarised): 19 s on 16 vCPUs (AMD EPYC)."]}}